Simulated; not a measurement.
{"what": "The passage of one Fe atom through monolayer 1H-MoSe₂ with O in place of one Se of the upper face.", "series": ["Metals through monolayer 1H-MoSe₂ with O in place of one Se of the upper face (the metal changes)", "Fe through openings in monolayer 1H-MoSe₂ (the opening changes)", "Fe through sheets with O in place of one chalcogen of the upper face (the sheet changes)"], "method": "Plane-wave PAW DFT in our DFT code, with a smooth cutoff about 540 eV, Gaussian smearing of 0.01 eV, a dipole correction and a search for lower electronic states at each minimum and top. Structures, and every value that names no other method, are from r²SCAN+rVV10 on Γ alone, at its own lattice constant. The values of HSE06+rVV10, rev-vdW-DF2, RPBE are single points at those structures, and not their own minima or saddles. HSE06's rVV10 has our DFT code's own fitted damping. RPBE has no dispersion. Each value under energies includes the change that r²SCAN+rVV10 gave on a Γ-centred 3×3 k-mesh. The periodic cell is neutral, with one guest, and the sheet free-standing, with no substrate, metal film or field. Energies are static, with no zero-point or thermal terms, and with collinear spin and no spin–orbit coupling.", "search": "The learned potential PET-MAD-S 1.6 proposed the structures: it dropped the atom on up to ten spots of each face (or of one, where they're alike) and put it at 16 random places in the sheet, all within 2.5 Å of the defect's middle, and relaxed 14 ways through, of which 3 had their minima relaxed in DFT. The minima and tops given here were then relaxed in r²SCAN+rVV10, with every atom free and the cell fixed, the tops by a climbing elastic band. The atom was also dropped into the widest channel in r²SCAN+rVV10 itself. The path is the lowest over all those hops, which may be joined through copies by symmetry. Hops that looked far lower than the highest weren't climbed. No path was tried on which the atom stays behind in place of one of the sheet's, so a lower route may exist. The landings and the path were chosen on the coarser k-mesh. In choosing the deepest minimum, one more within 0.15 eV of the lowest was also compared on the finer one.", "lab_check": "The barriers are unchecked, as we found no measured one for a metal's passage through a known opening. Against related measurements, mostly on supported sheets or bulk crystals, r²SCAN+rVV10 missed two of our marks. Taking a top under the free atom's energy plus 0.3 eV as passable, it gave 4 of 5 reported outcomes (3 of them inferred with DFT's help), but not the only one that was blocked, Au at bilayer silica. For K on graphene it gave a binding 46% (0.46 eV) stronger, and a height just over 7% lower, than those on graphite, against marks of 25% and 7%. It met our marks on 6 bond lengths in graphene's holes (1.2% off on average; 4 are EXAFS fits of N-doped carbon powders) and on adatoms' sites and magnetism (5 of 6 right, but not Co's site).", "known_errors": "The search can miss a lower path or minimum. A second one, with other random starts and twice the effort, moved 5 of 58 random cases' barriers by over 0.1 eV: one down by 0.4 eV (53%), and four up by 8 to 14%. Another learned potential led DFT to a barrier over 0.1 eV lower in 2 of 27 (by 4 to 5%), and to such a deeper minimum in 1 of 28 (by 7% of its binding). Cells about twice as large moved 10 barriers by 0.05 eV on average (1.5% of their mean, but 45% of the smallest), and their binding energies by up to 7%, though the cases that depend most on the k-mesh weren't among them. In 4 cases VASP, on the same structures, differed by up to 0.02 eV in the barrier (at most 8%) and up to 0.13 eV in the binding energy (29% of that one).", "definitions": "A minimum counts if the guest has pulled none of the sheet's atoms from its place and lies within 3.3 Å of the defect's axis, or else only where no other was found. A landing is the lowest such one that an atom dropped from that side relaxed into, which can lie within the sheet, or at which the proposed paths stopped at over 2.2 Å from the middle on that side, if the way from there has the same top. A barrier is the path's top over that landing, so it leaves out the energy to get away again afterwards. The binding energy is the free atom's and the empty sheet's, less that of the deepest minimum that counts, which needn't lie on the path. A height is over the sheet's middle plane, as that lies about the atom. The solid metal is bcc Fe.", "empty_sheet": {"cell": "Mo27Se53O1", "unstrained_lattice_constant_A": 3.304, "faces_are_alike": false, "widest_straight_channel_radius_to_the_nuclei_A": 1.83, "cell_moment_muB": {"r²SCAN+rVV10": 0.0, "HSE06+rVV10": 0.0, "rev-vdW-DF2": 0.0, "RPBE": 0.0}, "highest_filled_and_lowest_empty_level_from_the_upper_vacuum_eV": {"r²SCAN+rVV10": [-5.63, -4.09], "HSE06+rVV10": [-5.86, -3.95]}, "about": "This is the lowest form that was found from starts near the plain cut. One whose atoms have hopped to other sites could be lower.", "largest_move_as_the_opening_relaxed_A": 0.25}, "free_atom_moment_muB": {"r²SCAN+rVV10": 4.0, "HSE06+rVV10": 4.0, "rev-vdW-DF2": 4.0, "RPBE": 4.0}, "outcome": "In r²SCAN+rVV10 the cell's moment is 4 μB at the upper landing and 2 at the top, so the barrier assumes that the spin changes freely on the way.", "energies": {"barrier_from_above_eV": {"r²SCAN+rVV10": 1.28, "HSE06+rVV10": 1.58, "rev-vdW-DF2": 0.83, "RPBE": 1.15}, "barrier_from_below_eV": {"r²SCAN+rVV10": 1.05, "HSE06+rVV10": 1.0, "rev-vdW-DF2": 0.91, "RPBE": 1.23}, "binding_energy_eV": {"r²SCAN+rVV10": 1.95, "HSE06+rVV10": 1.37, "rev-vdW-DF2": 1.83, "RPBE": 1.16}, "top_over_the_free_atom_eV": {"r²SCAN+rVV10": -0.67, "HSE06+rVV10": 0.21, "rev-vdW-DF2": -1.0, "RPBE": -0.01}, "deepest_minimum_over_the_solid_metal_eV": {"r²SCAN+rVV10": 2.93}, "top_over_the_solid_metal_eV": {"r²SCAN+rVV10": 4.21}, "deepest_minimum_over_an_adatom_on_the_perfect_sheet_eV": {"r²SCAN+rVV10": -0.28, "HSE06+rVV10": -0.64, "rev-vdW-DF2": 0.03, "RPBE": 0.01}, "top_over_an_adatom_on_the_perfect_sheet_eV": {"r²SCAN+rVV10": 1.0, "HSE06+rVV10": 0.94, "rev-vdW-DF2": 0.85, "RPBE": 1.16}}, "agreement": {"barrier_from_above": "The 4 functionals span 0.75 eV (59% of r²SCAN+rVV10's value), and agree on the sign.", "binding_energy": "The 4 functionals span 0.79 eV (41% of r²SCAN+rVV10's value), and agree on the sign.", "top_over_the_free_atom": "The 4 functionals span 1.21 eV (181% of r²SCAN+rVV10's value), and differ in sign."}, "rates": {"about": "log₁₀ of the passages a second of an atom at the upper landing, by Arrhenius's law with an assumed, and not calculated, attempt frequency of 10¹³ per second. It leaves out getting away on the far side, and the atom's leaving by easier ways.", "at_100_C": {"r²SCAN+rVV10": -4.3, "HSE06+rVV10": -8.3, "rev-vdW-DF2": 1.8, "RPBE": -2.5, "spread_in_decades": 10.1}, "at_400_C": {"r²SCAN+rVV10": 3.4, "HSE06+rVV10": 1.2, "rev-vdW-DF2": 6.8, "RPBE": 4.4, "spread_in_decades": 5.6}}, "landing_from_above": {"height_A": 2.63, "nearest_neighbours_A": {"O": [2.0], "Se": [2.44, 2.44], "Mo": [2.68]}, "guest_hirshfeld_moment_muB": 3.58, "guest_bader_charge_e": 0.63, "largest_move_of_a_sheet_atom_A": 0.1, "cell_moment_muB": {"r²SCAN+rVV10": 4.0, "HSE06+rVV10": 4.0, "rev-vdW-DF2": 4.0, "RPBE": 4.0}, "highest_filled_and_lowest_empty_level_from_the_upper_vacuum_eV": {"r²SCAN+rVV10": [-4.42, -4.04], "HSE06+rVV10": [-4.44, -3.88]}}, "landing_from_below": {"height_A": -2.6, "nearest_neighbours_A": {"Se": [2.26, 2.26, 2.26], "Mo": [2.59]}, "guest_hirshfeld_moment_muB": 2.52, "guest_bader_charge_e": 0.58, "largest_move_of_a_sheet_atom_A": 0.25, "cell_moment_muB": {"r²SCAN+rVV10": 2.0, "HSE06+rVV10": 2.0, "rev-vdW-DF2": 2.0, "RPBE": 2.0}, "highest_filled_and_lowest_empty_level_from_the_upper_vacuum_eV": {"r²SCAN+rVV10": [-4.88, -4.09], "HSE06+rVV10": [-4.89, -3.96]}}, "top_of_the_path": {"height_A": -0.01, "nearest_neighbours_A": {"O": [2.12], "Mo": [2.26, 2.26, 2.29], "Se": [2.48, 2.48, 2.48, 2.48, 2.58]}, "guest_hirshfeld_moment_muB": 1.9, "guest_bader_charge_e": 0.52, "largest_move_of_a_sheet_atom_A": 0.43, "cell_moment_muB": {"r²SCAN+rVV10": 2.0, "HSE06+rVV10": 2.0, "rev-vdW-DF2": 2.0, "RPBE": 2.0}, "highest_filled_and_lowest_empty_level_from_the_upper_vacuum_eV": {"r²SCAN+rVV10": [-4.65, -4.29], "HSE06+rVV10": [-5.07, -4.22]}, "energy_of_bending_the_sheet_alone_eV": 3.21}, "path": {"about": "From above to below, in r²SCAN+rVV10, without the finer mesh. Energies count from the landing from above, and the images' include the smearing's entropy.", "steps": [{"minimum_eV": 0.0, "height_A": 2.63, "nearest_neighbours_A": {"O": [2.0], "Se": [2.44, 2.44], "Mo": [2.68]}}, {"hop": "climbed", "top_eV": 0.3, "images_height_A": [2.63, 2.44, 2.29, 2.13, 2.1, 2.02, 1.76], "images_eV": [0.0, 0.2, 0.22, 0.13, 0.2, 0.3, 0.21], "images_cell_moment_muB": [4.0, 4.0, 4.0, 4.0, 4.0, 4.0, 4.0], "its_dips_relaxed": [{"minimum_eV": 0.13, "height_A": 2.13, "nearest_neighbours_A": {"O": [1.82], "Se": [2.47, 2.47], "Mo": [2.51]}}]}, {"minimum_eV": 0.21, "height_A": 1.76, "nearest_neighbours_A": {"O": [1.8], "Se": [2.35, 2.45], "Mo": [2.52, 2.6]}}, {"hop": "climbed", "top_eV": 1.31, "images_height_A": [1.76, 1.5, 0.94, -0.01, -0.58, -0.83, -1.46, -1.87, -1.4], "images_eV": [0.21, 0.5, 0.75, 1.31, 1.07, 0.8, 0.65, 0.63, 0.64], "images_cell_moment_muB": [4.0, 2.0, 2.0, 2.0, 2.0, 2.0, 2.0, 2.0, 2.0]}, {"minimum_eV": 0.64, "height_A": -1.4, "nearest_neighbours_A": {"Se": [2.2, 2.31, 2.41], "Mo": [2.2, 2.56, 2.75]}}, {"hop": "climbed", "top_eV": 0.88, "images_height_A": [-1.4, -1.52, -1.79, -2.02, -2.4, -2.6], "images_eV": [0.64, 0.7, 0.88, 0.77, 0.48, 0.22], "images_cell_moment_muB": [2.0, 2.0, 2.0, 2.0, 2.0, 2.0]}, {"minimum_eV": 0.22, "height_A": -2.6, "nearest_neighbours_A": {"Se": [2.26, 2.26, 2.26], "Mo": [2.59]}}], "crosses_this_far_from_the_axis_A": 1.9}, "structures": {"about": "Cartesian positions in Å, from r²SCAN+rVV10, of the guest and of 24 of the sheet's atoms about its way.", "cell": [[14.866, 8.583, 0.0], [-14.866, 8.583, 0.0], [0.0, 0.0, 17.0]], "empty": ["Mo 3.28 -1.89 -0.03", "Mo 1.55 0.89 -0.09", "Se 3.20 0.01 1.62", "Se 3.30 0.01 -1.68", "Mo -1.55 0.89 -0.10", "O 0.00 0.00 0.93", "Se 0.00 0.00 -1.90", "Mo -3.29 3.79 0.00", "Se -1.61 2.77 1.62", "Se -1.66 2.85 -1.68", "Mo 0.00 3.79 -0.03", "Se 1.61 2.77 1.62", "Se 1.66 2.85 -1.68", "Se 0.00 5.68 1.66", "Se 0.00 5.73 -1.65", "Mo 3.29 3.79 0.00", "Mo -3.28 -1.90 -0.03", "Se -1.59 -2.78 1.62", "Se -1.64 -2.86 -1.68", "Mo 0.00 -1.78 -0.10", "Se 1.59 -2.78 1.62", "Se 1.64 -2.86 -1.68", "Se -3.20 0.01 1.62", "Se -3.30 0.01 -1.68"], "landing_from_above": ["Fe 1.05 0.61 2.56", "Mo 3.27 -1.91 -0.01", "Mo 1.54 0.89 -0.06", "Se 3.25 -0.02 1.70", "Se 3.29 0.03 -1.65", "Mo -1.58 0.91 -0.09", "O -0.04 -0.02 1.00", "Se 0.00 0.00 -1.86", "Mo -3.30 3.79 0.00", "Se -1.62 2.77 1.64", "Se -1.66 2.85 -1.68", "Mo -0.01 3.79 -0.01", "Se 1.61 2.83 1.71", "Se 1.67 2.84 -1.65", "Se -0.01 5.69 1.66", "Se 0.00 5.71 -1.65", "Mo 3.33 3.79 0.00", "Mo -3.28 -1.90 -0.03", "Se -1.61 -2.79 1.62", "Se -1.64 -2.87 -1.69", "Mo 0.00 -1.82 -0.09", "Se 1.59 -2.79 1.64", "Se 1.64 -2.87 -1.68", "Se -3.22 0.00 1.62", "Se -3.30 0.02 -1.69"], "landing_from_below": ["Fe 1.69 0.98 -2.78", "Mo 3.28 -1.93 -0.05", "Mo 1.54 0.89 -0.20", "Se 3.17 0.02 1.53", "Se 3.45 -0.07 -1.82", "Mo -1.56 0.91 -0.11", "O 0.02 0.01 0.84", "Se -0.17 -0.10 -2.07", "Mo -3.30 3.79 0.01", "Se -1.60 2.77 1.61", "Se -1.69 2.86 -1.71", "Mo -0.03 3.80 -0.05", "Se 1.61 2.73 1.53", "Se 1.66 3.02 -1.82", "Se 0.00 5.67 1.66", "Se -0.02 5.76 -1.65", "Mo 3.32 3.80 -0.01", "Mo -3.28 -1.90 -0.02", "Se -1.58 -2.77 1.62", "Se -1.65 -2.89 -1.67", "Mo 0.01 -1.80 -0.11", "Se 1.59 -2.77 1.61", "Se 1.63 -2.89 -1.71", "Se -3.19 0.02 1.62", "Se -3.33 0.01 -1.68"], "top_of_the_path": ["Fe 0.00 1.88 -0.09", "Mo 3.37 -1.92 -0.03", "Mo 1.92 0.68 -0.10", "Se 3.38 -0.09 1.71", "Se 3.49 -0.10 -1.80", "Mo -1.92 0.68 -0.10", "O 0.00 0.00 0.90", "Se 0.00 0.01 -1.86", "Mo -3.33 3.81 0.01", "Se -1.63 2.77 1.56", "Se -1.68 2.85 -1.63", "Mo 0.00 4.17 -0.01", "Se 1.63 2.77 1.56", "Se 1.68 2.85 -1.63", "Se 0.00 5.87 1.77", "Se 0.00 5.91 -1.73", "Mo 3.33 3.81 0.01", "Mo -3.37 -1.92 -0.03", "Se -1.61 -2.76 1.62", "Se -1.65 -2.85 -1.68", "Mo 0.00 -1.78 -0.09", "Se 1.61 -2.76 1.62", "Se 1.65 -2.85 -1.68", "Se -3.38 -0.09 1.71", "Se -3.49 -0.10 -1.80"]}, "run_times": ["relaxation with r²SCAN+rVV10 in our DFT code (3 atoms): 7 s on 8 vCPUs (AMD EPYC).", "starting structures, relaxed by the learned potential PET-MAD-S 1.6 (81 atoms): 52 s on 4 vCPUs (AMD EPYC).", "r²SCAN+rVV10 relaxations in our DFT code, with searches for lower electronic states, 20 runs (81 to 82 atoms): 172 to 3,564 s each on 16 vCPUs (AMD EPYC, AMD EPYC 9755, Intel Xeon).", "a search for resting places and paths, by the learned potential PET-MAD-S 1.6 (82 atoms): 1,654 s on 8 vCPUs (AMD EPYC).", "r²SCAN+rVV10 climbing elastic band in our DFT code, with a search for lower electronic states at its top, 10 runs (82 atoms): 2,062 to 11,796 s each on 16 vCPUs (AMD EPYC, Intel Xeon).", "single points in our DFT code, with searches for lower electronic states, by r²SCAN+rVV10, rev-vdW-DF2, RPBE, 6 runs (1 to 82 atoms): 450 to 3,126 s each on 16 vCPUs (AMD EPYC, AMD EPYC 9755, Intel Xeon).", "HSE06+rVV10 single point in our DFT code, started from r²SCAN+rVV10's, with searches for lower electronic states, 3 runs (82 atoms): 61 to 94 s each on one H100.", "single points in our DFT code, with searches for lower electronic states, by r²SCAN+rVV10 (81 atoms): 407 s on 16 vCPUs (AMD EPYC).", "HSE06+rVV10 single point in our DFT code, started from r²SCAN+rVV10's, with searches for lower electronic states, 2 runs (1 to 81 atoms): 24 to 54 s each on one H200.", "r²SCAN+rVV10 relaxation of the solid metal in our DFT code (1 atoms): 13 s on 8 vCPUs (AMD EPYC)."]}